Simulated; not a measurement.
{"formula": "Y5SnSi2", "space_group": "I4/mcm", "property": "Mössbauer parameters", "of": {"nucleus": "119Sn"}, "method": {"name": "r²SCAN", "program": "dft", "known_error": "These runs use the DFT code's usual PAW data, as the ground state did."}, "notes": ["The parameters are for atoms at rest. Velocities are for the γ ray of 23.87 keV. The splitting has the sign of eQVzz, for the excited level's tabulated quadrupole moment Q of −132 mb (Stone, IAEA, INDC(NDS)-0833, 2021).", "The hyperfine field rests on the calculated magnetic order, leaves out its orbital and dipolar parts, and isn't given as a value. At Sb in Pd₂MnSb it was 15% too large (Phys. Rev. C 13, OSTI 7362589).", "The isomer shift is against CaSnO₃ or SnO₂, from the density at the nucleus by a straight line that is fitted to the measured shifts of 27 sites. How well it ranks similar crystals hasn't been tested.", "Spin–orbit coupling is left out, which can move the gradients at and beside Sn. In our tests it moved some heavy elements' by next to nothing, and Bi's in Bi₂Se₃ by over half.", "The gradients are those of the magnetic state, whose order, uneven filling of the orbitals or slight distortion can give a site a gradient or an asymmetry that the structure's symmetry forbids."], "caution": "The crystal's structure or ground state is in some doubt; see the notes after the results.", "values": {"sites": {"Sn": {"isomer_shift_mm_per_s": 1.69, "quadrupole_splitting_mm_per_s": 0.0, "Vzz_1e21_V_per_m2": 0.02, "asymmetry": 0, "Vzz_axis": "along c (towards a neighbouring Y)", "contact_hyperfine_field_T": null}}}, "structure": {"cell": {"a": 7.795, "c": 13.648}, "sites": [["Y", "4c", 0, 0, 0], ["Y", "16l", 0.1605, 0.6605, 0.14], ["Sn", "4a", 0, 0, 0.25], ["Si", "8h", 0.3595, 0.8595, 0]], "relaxed_in": "r²SCAN", "starting_structure": "a calculated one from the Alexandria database"}, "ground_state": {"method": "r²SCAN", "program": "dft", "energy_above_hull_meV_per_atom": 16, "magnetic_order": "antiferromagnetic", "kind_of_order_is_decided_in_this_method": false}, "notes_on_the_results": {"notes": ["At Sn the calculation gives a contact hyperfine field of size 6.7 T.", "The remaining notes are on the crystal's structure and ground state.", "The magnetic order is undecided, since the lowest states are too close to rank with confidence. DFT often gives a metal weak moments that the real one lacks, so this one's may not be real."]}, "run_times": {"this_property": ["r²SCAN single point with electric field gradients (32 atoms, 128 k-points, spin-polarised): 2.9 min on 16 vCPUs (Intel Xeon).", "r²SCAN single point with electric field gradients on a coarser k-mesh as a check (32 atoms, 64 k-points, spin-polarised): 2.5 min on 4 vCPUs (Intel Xeon).", "Together these used 56 vCPU-minutes."]}}